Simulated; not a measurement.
{"formula": "Cd3Tl2Sb3", "space_group": "C2/m", "property": "surface energy and band edges", "of": {"face": "(2 0 -1)", "termination": "Tl, with Cd at 1.01 Å beneath it as cut"}, "method": {"name": "r²SCAN+rVV10 on a slab, with HSE06 for the band edges that are marked so", "program": "dft", "known_error": "In our tests on ten faces, ionisation energies were on average 0.4 eV off in HSE06 and 0.8 in r²SCAN, and up to 1.1 and 1.7 too low (MgO), and seven faces' affinities 0.3 and 0.4 eV off on average, and up to 0.9 and 1.2; the surface energy is untested."}, "notes": ["The slab is bare and stoichiometric. A learned potential (PET-OMat) chose its cut and starting positions, from which r²SCAN+rVV10 relaxed it, with its middle held. A reconstruction may have been missed.", "The remaining notes are on the crystal's structure and ground state.", "The ground state's band edges weren't searched for again with spin–orbit coupling, so its gap with that may be too wide. The ground state's two gaps alone don't show whether spin–orbit coupling has inverted the bands.", "With spin–orbit coupling a gap in r²SCAN+rVV10 is usually too narrow, unless the bands are inverted, so it needn't be nearer the real one than the gap without."], "caution": "Some of these results are doubtful; see the notes after them.", "values": {"surface_energy_J_per_m2": 0.46, "ionisation_energy_eV": 4.22, "electron_affinity_eV": 3.95, "ionisation_energy_hse06_eV": 4.23, "electron_affinity_hse06_eV": 3.84, "gap_at_face_eV": 0.27, "tensile_surface_stress_averaged_over_directions_N_per_m": 0.7, "outer_atoms_move_out_from_slab_middle_A": {"Tl": -0.43}}, "structure": {"cell": {"a": 17.326, "b": 4.898, "c": 11.945, "beta": 112.95}, "sites": [["Cd", "4i", 0.0542, 0, 0.2746], ["Cd", "4i", 0.366, 0, 0.3383], ["Cd", "4i", 0.3948, 0, 0.9283], ["Tl", "4i", 0.1791, 0, 0.891], ["Tl", "4i", 0.3111, 0, 0.6077], ["Sb", "4i", 0.0876, 0, 0.5299], ["Sb", "4i", 0.19, 0, 0.1862], ["Sb", "4i", 0.4661, 0, 0.186]], "relaxed_in": "r²SCAN+rVV10", "starting_structure": "a calculated one from the Materials Project", "slab": {"atoms": 48, "thickness_A": 24.4, "surface_cell": {"a": 4.9, "b": 11.96, "gamma": 78.2}}}, "ground_state": {"method": "r²SCAN+rVV10", "program": "dft", "energy_above_hull_meV_per_atom": 0, "magnetic_order": "none"}, "notes_on_the_results": {"notes": ["The surface stress isn't converged with thickness: a thinner slab gives 0.2 N/m.", "The cut breaks 10.5 Tl–Sb (3.48 to 3.61 Å) and 7.0 Cd–Sb (2.93 to 3.20 Å) bonds per nm², besides 3.5 Cd–Tl (3.53 Å), 3.5 Tl–Tl (3.59 Å) and 1.7 Cd–Cd (3.37 Å) contacts, for the two new faces together.", "The values leave out spin–orbit coupling, which takes the crystal's gap from 0.27 to 0.09 eV, and can move both band edges. If it inverts the bands, the real face may have states that cross the gap.", "Another cut of this face, which the learned potential puts about as low or lower, wasn't calculated to the end or failed a check.", "The remaining notes are on the crystal's structure and ground state.", "In r²SCAN+rVV10, a gap as narrow as this crystal's is often half the real one, or less."]}, "run_times": {"this_property": ["The learned potential PET-OMat, first guess at the structure, which DFT may not use (16 atoms): 7 s on 4 vCPUs (AMD EPYC).", "The learned potential PET-OMat, screening and relaxations of candidate slabs, 3 runs (at most 128 atoms): from 91 s (1 face) to 9.4 min (15 faces) on 16 vCPUs (AMD EPYC), summing to 14 min.", "r²SCAN+rVV10 relaxation in a fixed cell, 9 runs (cell with vacuum): from 50 s (32 atoms, 10 k-points, 5 steps) to 12 min (128 atoms, 4 k-points, 6 steps) on 16 vCPUs (Intel Xeon), summing to 29 min.", "r²SCAN+rVV10 single point, 14 runs: from 21 s (32 atoms, 8 k-points, cell with vacuum) to 3.0 min (128 atoms, 6 k-points, cell with vacuum) on 16 vCPUs (Intel Xeon), summing to 17 min.", "r²SCAN+rVV10 single point with band energies, 4 runs: from 16 s (16 atoms, 48 k-points, bands at 1 k-point) to 26 min (128 atoms, 6 k-points, bands at 14 k-points, cell with vacuum) on 16 vCPUs (Intel Xeon), summing to 31 min.", "r²SCAN+rVV10 single point with band energies (16 atoms, 36 k-points, bands at 1 k-point): 95 s on 4 vCPUs (Intel Xeon).", "HSE06 single point with band energies (16 atoms, 36 k-points, bands at 11 k-points): 67 s on 32 vCPUs (Intel Xeon).", "HSE06 single point with band energies, 3 runs (16 atoms, 36 k-points): from 45 s (bands at 10 k-points) to 57 s (bands at 11 k-points) on 32 vCPUs (AMD EPYC), summing to 2.5 min.", "HSE06 single point, 2 runs (32 atoms, 8 k-points, cell with vacuum): 3.3 to 4.8 min each on 16 vCPUs (Intel Xeon).", "Together these used 28 vCPU-hours.", "These runs were for 4 cuts of its faces together."]}}